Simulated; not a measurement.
{"formula": "Tl2CuRhBr6", "space_group": "Fm-3m", "property": "Bader charges", "method": {"name": "r²SCAN+rVV10, with Bader's analysis of the density", "program": "our DFT code", "known_error": "In our tests on over 100 crystals, our DFT code's and VASP's mean charges of an element differed by 0.01 e in the median, and by about 0.3 e at most, in perchlorates, where our DFT code's match a calculation with all the electrons."}, "notes": ["A Bader charge is not an oxidation state: in a salt it's usually smaller, and in an alloy it also counts how the atoms share the space.", "Our own script averages the atoms' charges, and gives any maximum of the density on a bond between two like atoms of a non-metal or metalloid to those atoms.", "The values leave out spin–orbit coupling.", "The remaining notes are on the crystal's structure and ground state.", "r²SCAN binds monovalent Cu in halides too weakly against divalent Cu and the metal, by 0.3 to 0.5 eV for each Cu atom in our tests against measurement. So it makes the real CuCl, CuBr and CuI unstable, and halides with less Cu too stable.", "r²SCAN+rVV10 puts Cu's and Ag's filled d levels too high, so such a compound's gap is typically 1 to 2 eV too narrow, and can close."], "structure": {"cell": {"a": 10.162}, "sites": [["Tl", "8c", 0.25, 0.25, 0.25], ["Cu", "4a", 0, 0, 0], ["Rh", "4b", 0.5, 0.5, 0.5], ["Br", "24e", 0.2533, 0, 0]], "relaxed_in": "r²SCAN+rVV10", "starting_structure": "a calculated one from the Open Quantum Materials Database"}, "values": {"mean_charges_e": {"Tl": 0.74, "Cu": 0.73, "Rh": 0.69, "Br": -0.48}, "mean_basin_volumes_Å3": {"Tl": 30.3, "Cu": 11.8, "Rh": 14.8, "Br": 29.2}}, "ground_state": {"method": "r²SCAN+rVV10", "program": "our DFT code", "energy_above_hull_meV_per_atom": 46, "magnetic_order": "none"}, "run_times": {"this_property": ["Our DFT code, r²SCAN+rVV10 single point with Bader charges (10 atoms, 6×6×6 k-mesh): 30 s on 4 vCPUs (Intel Xeon)."]}}